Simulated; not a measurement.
{"formula": "Tl2UI2Br4", "space_group": "C2/m", "property": "effective masses", "method": {"name": "r²SCAN+U without spin–orbit coupling or phonons, as the bare bands' conductivity masses, averaged over each edge's carriers at 300 K", "program": "The DFT code and BoltzTraP2 26.3.1"}, "notes": ["A carrier's mass is the harmonic mean over directions.", "The distance to the next band is the least at one k-point, among the states within 0.1 eV of the edge.", "A density-of-states mass is that of one band with both spins which would hold as many carriers.", "The moments are held in their order, which a real crystal may have lost at 300 K. Another order, even of nearly the same energy, can halve or double a heavy mass.", "Values are capped at 50 mₑ. A heavier mass is only rough, and the interpolation's noise can make it far too light.", "These masses can depend strongly on the U, and with the same U two codes differed by a quarter in one of our tests. Real carriers in such a crystal may hop as small polarons, which are left out.", "In reality an actinide's 5f bands are much changed by spin–orbit coupling and by correlation, which are left out, so the figures for any edge that is made of them are only a rough guide.", "Coordinates of k are in the reciprocal axes of the conventional cell.", "The remaining notes are on the crystal's structure and ground state.", "The ground state's moments on uranium are the spins alone, without the orbital moments that spin–orbit coupling brings. The real moments on uranium, and their order, may be quite different, or they may vanish.", "In our tests on UO₂, CeO₂ and CeF₃, the gap in r²SCAN+U was about 1 to 3 eV too narrow (against the measured gaps in Chen and Kaltsoyannis, J. Phys. Chem. C 126, 11426, 2022; Lukens et al., Chemical Science, 2023; and Itoh et al., Journal of Luminescence, 2009).", "With spin–orbit coupling a gap in r²SCAN+U is usually too narrow, so it needn't be nearer the real one than the gap without.", "r²SCAN+U can choose the wrong magnetic order, or give one to a crystal that really has none."], "caution": "Some of these results are doubtful; see the notes after them.", "values": {"electron_mass_mₑ": "over 50", "electron_masses_by_direction_mₑ": {"along b": "over 50", "at 19° from a": "over 50", "at 19° from the normal to the ab plane": "over 50"}, "electron_density_of_states_mass_mₑ": 15, "effective_density_of_conduction_states_at_300_K_per_cm3": 1.4e+21, "conduction_bottom_at": "near k = (0, 0.61, 0)", "distance_to_the_next_conduction_band_of_its_spin_eV": 0.27, "distance_to_the_conduction_bottom_of_the_other_spin_eV": 1.0, "hole_mass_mₑ": 4.0, "hole_masses_by_direction_mₑ": {"at 13° from the normal to the bc plane": 2.4, "at 13° from c": 5.5, "along b": 6.3}, "hole_density_of_states_mass_mₑ": 4.1, "effective_density_of_valence_states_at_300_K_per_cm3": 2.1e+20, "valence_top_at": "near k = (0, 0.23, 0)", "distance_to_the_next_valence_band_of_its_spin_eV": 0.0, "distance_to_the_valence_top_of_the_other_spin_eV": 0.42}, "structure": {"cell": {"a": 14.138, "b": 7.657, "c": 7.828, "beta": 123.56}, "sites": [["Tl", "4i", 0.2453, 0, 0.7896], ["U", "2a", 0, 0, 0], ["I", "4i", 0.2513, 0, 0.3465], ["Br", "8j", 0.0483, 0.2517, 0.8045]], "relaxed_in": "r²SCAN+U (U = 1 eV on uranium)", "starting_structure": "a calculated one from the Alexandria database"}, "ground_state": {"method": "r²SCAN+U", "program": "dft", "energy_above_hull_meV_per_atom": 13, "magnetic_order": "ferromagnetic", "kind_of_order_is_decided_in_this_method": false}, "notes_on_the_results": {"notes": ["Electrons, whose edge lies at a point near k = (0, 0.61, 0): 57 mₑ along b, 80 at 19° from a and 210 at 19° from the normal to the ab plane, with a harmonic mean of 86. Their density-of-states mass, that of one band with both spins which would hold as many carriers as all their valleys do, is 14.7 mₑ. At the edge's own wavevector, the next band of its spin lies 0.36 eV higher. Among the states within 0.1 eV of the edge, that vertical distance falls to about 0.27 eV. The other spin's edge lies about 1.00 eV higher.", "HSE06 puts the conduction bottom at zone-boundary point k = (1, 0, −0.5), so the electrons' masses may differ from these.", "The gap of these bands, 1.55 eV, is well under HSE06's, 2.69, so their edges may be other states than the real ones, or have other shapes.", "The remaining notes are on the crystal's structure and ground state.", "The magnetic order is undecided, since the lowest states are too close to rank with confidence. The spins lie 7.7 Å or more apart and hardly couple, so they would be paramagnetic at all but the lowest temperatures."], "on_the_method": {"known_error": "We have no test on magnets or on bands as narrow as its electrons' and holes', whose masses depend strongly on the functional and the U, and whose real carriers often hop as small polarons."}}, "run_times": {"this_property": ["r²SCAN+U single point with band energies, 6 runs (9 atoms, 128 k-points, spin-polarised): from 31 s (bands at 261 k-points) to 98 s (bands at 320 k-points) on 16 vCPUs, summing to 5.7 min.", "BoltzTraP2, band interpolation and Boltzmann transport (9 atoms, 8 bands, 550 irreducible k-points): 6 s on 4 vCPUs (Intel Xeon).", "Together these used 91 vCPU-minutes."]}}